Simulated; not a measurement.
{"formula": "LaPtZn2", "space_group": "Cmcm", "property": "electric field gradients and quadrupole couplings", "method": {"name": "r²SCAN", "program": "dft", "known_error": "These runs use's own PAW data, which differ from the ground state's."}, "notes": ["The gradients are for atoms at rest. Vzz is the tensor's principal value of largest size. A coupling is the size of eQVzz/h, for the isotope's tabulated quadrupole moment Q (Stone, IAEA, INDC(NDS)-0833, 2021).", "Spin–orbit coupling is left out, which can move the gradients at and beside Pt. In our tests it moved some heavy elements' by next to nothing, and Bi's in Bi₂Se₃ by over half.", "We haven't compared a gradient at Pt with measurement, so the known error doesn't cover it."], "caution": "Some of these results are doubtful; see the notes after them.", "values": {"sites": {"La": {"Vzz_1e21_V_per_m2": 8.68, "asymmetry": 0.18, "isotope": "139La", "quadrupole_coupling_size_MHz": 43.2, "highest_NQR_line_MHz": 9.23}, "Pt": {"Vzz_1e21_V_per_m2": 38.1, "asymmetry": 0.28, "Vzz_axis": "along b (towards a neighbouring La)"}, "Zn": {"Vzz_1e21_V_per_m2": -1.71, "asymmetry": 1.0, "isotope": "67Zn", "quadrupole_coupling_size_MHz": 5.04, "highest_NQR_line_MHz": 1.33}}}, "structure": {"cell": {"a": 4.268, "b": 10.058, "c": 7.479}, "sites": [["La", "4c", 0, 0.0699, 0.25], ["Pt", "4c", 0, 0.786, 0.25], ["Zn", "8f", 0, 0.3528, 0.0561]], "relaxed_in": "r²SCAN", "starting_structure": "a calculated one from the Alexandria database"}, "ground_state": {"method": "r²SCAN", "program": "dft", "energy_above_hull_meV_per_atom": 11, "magnetic_order": "none"}, "notes_on_the_results": {"notes": ["By Löwdin's projections in the DFT code, Pt's d orbitals hold 9.18 electrons, and dxy + dx²−y² − (dxz + dyz)/2 − dz² is +0.07, with z along the axis of Vzz. These counts move charge from anions to cations, so they compare only between sites with like neighbours, and to about 0.03 electron. A positive imbalance makes Vzz more positive, but uneven p orbitals, which aren't counted, often outweigh it.", "The gradient at Pt is what is left of large parts that cancel.", "At La and Zn, a coarser mesh of k-points may change the gradient by up to a quarter, or by 0.04 × 10²¹ V/m² where it is small.", "Where the asymmetry is near 1, Vzz's sign and axis say little."]}, "run_times": {"this_property": ["r²SCAN single point with electric field gradients (8 atoms, 2,700 k-points): 1.9 min on 4 vCPUs (Intel Xeon).", "r²SCAN single point with electric field gradients on a coarser k-mesh as a check (8 atoms, 1,344 k-points): 41 s on 4 vCPUs (Intel Xeon).", "r²SCAN single point (8 atoms, 600 k-points): 35 s on 4 vCPUs (AMD EPYC).", "Together these used 13 vCPU-minutes."]}}